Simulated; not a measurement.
{"formula": "SeS2", "space_group": "P1", "property": "refractive index and optical absorption", "method": {"name": "r²SCAN+rVV10 by independent particles, moved to HSE06's gap, without excitons, local fields, phonons or spin–orbit coupling", "program": "dft", "known_error": "In our tests on 54 crystals with direct gaps over 1.2 eV, it missed the refractive index measured below the gap by 3% on average, while Abbe numbers were about a quarter too high, and absorption near the edge was often only half the measured."}, "notes": ["Local fields would lower the index and the absorption most for light polarised perpendicular to its chains.", "The onsets share the error of HSE06's gap. In our tests on 150 semiconductors to which it gave 1 to 4 eV, HSE06 missed the measured gap by 0.3 eV on average, and was up to about 1 eV too narrow in ionic ones.", "Coordinates of k are in the reciprocal axes of the conventional cell.", "The remaining notes are on the crystal's structure and ground state.", "The gap in r²SCAN+rVV10 is typically 20 to 30% too narrow, by our tests."], "caution": "Some of these results are doubtful; see the notes after them.", "structure": {"cell": {"a": 4.532, "b": 6.285, "c": 6.257, "alpha": 78.89, "beta": 88.56, "gamma": 69.65}, "sites": [["Se", "1a", 0, 0, 0], ["Se", "1a", 0.0176, 0.0066, 0.3744], ["S", "1a", 0.1636, 0.3077, 0.3815], ["S", "1a", 0.5703, 0.2996, 0.8747], ["S", "1a", 0.7155, 0.5695, 0.7451], ["S", "1a", 0.752, 0.5701, 0.4123]], "relaxed_in": "r²SCAN+rVV10", "starting_structure": "a calculated one from the Alexandria database"}, "values": {"refractive_index_at_long_wavelengths": 2.36, "electronic_permittivity": 5.59, "refractive_index_at_589_nm": 2.53, "refractive_index_at_589_nm_by_polarisation": {"at 6° from a": 2.29, "at 16° from b": 2.62, "nearly perpendicular to the ab plane": 2.66}, "birefringence_at_long_wavelengths": 0.296, "birefringence_at_589_nm": 0.37, "abbe_number": null, "onset_of_direct_absorption_at_1_per_μm_eV": 3.07, "onset_above_band_gap_eV": 0.63, "onset_of_direct_absorption_at_10_per_μm_eV": 3.38, "direct_absorption_at_589_nm_per_μm": 0, "efficiency_of_an_ideal_solar_cell_0.5_μm_thick_by_direct_absorption_percent": 3.0}, "ground_state": {"method": "r²SCAN+rVV10", "program": "dft", "energy_above_hull_meV_per_atom": 45, "magnetic_order": "none"}, "notes_on_the_results": {"notes": ["Every transition is moved up by 0.75 eV, which makes the least direct gap 3.02 eV, as in HSE06. The band gap in HSE06 is 2.44 eV, and without phonons nothing is absorbed between the two.", "The transition across r²SCAN+rVV10's least direct gap, at the zone-boundary point k = (0, 0.5, 0.5), is weak: its Kane energy 2|p|²/m is 0.30 eV, as a mean over polarisations. The first transition at that point whose mean Kane energy is 1 eV or more lies 1.78 eV higher.", "Some polarisation reaches 1 per μm at 3.05 eV, and at 3.18 eV all of them do, a spread of 0.13 eV. The first polarisation lies at 38° from a and the last at 34° from b, 83° apart.", "Up to 10 eV, the mean ε₂, smoothed, has peaks of 7.2 at 4.2 eV, 7.1 at 5.3 eV and 7.0 at 9.6 eV.", "The mean index rises by 0.1565 from 656 to 486 nm, for an Abbe number of 9.8, which doesn't count, since with phonons the crystal would absorb some of that light across its indirect gap.", "Sunlight (AM1.5G) offers 7.0 mA/cm² above the band gap of 2.44 eV, of which a film 500 nm thick on a mirror, with no reflection at its front, absorbs 1.5 by direct transitions. With only the radiative loss of a perfect absorber with that gap, a film's efficiency would be 3.0%. With so indirect a gap a real film also absorbs with a phonon's help, as silicon does, and could be far more efficient."]}, "run_times": {"this_property": ["HSE06 single point with band energies (6 atoms, 60 k-points, bands at 7 k-points): 17 s on 16 vCPUs (AMD EPYC).", "r²SCAN+rVV10 single point with independent-particle optics, 2 runs (6 atoms, 112 k-points): 27 s (1 k-point for the optics, 12 empty bands) and 2.3 min (30 empty bands) on 4 vCPUs (AMD EPYC).", "Together these used 16 vCPU-minutes."]}}